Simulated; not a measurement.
{"formula": "Ta5NbRh2", "space_group": "P-4m2", "property": "optical response and colour of a metal", "method": {"name": "r²SCAN", "program": "dft", "known_error": "In our tests on 21 metals, its reflectance near 633 nm missed the measured one by 4 percentage points in the median, but by 19 to 28 in copper, TiN and AuAl₂, and in an earlier test by 38 in VN."}, "notes": ["The spectrum is that of independent particles, without local fields or spin–orbit coupling. The free electrons' damping isn't calculated, but taken as 0.1 eV. The transitions between bands are smeared by 0.1 eV, and their lifetimes, which would smooth peaks and dips, are left out.", "A reflectance is a flat surface's at normal incidence, and the colour is that of its mirror reflection in daylight. They and ε are means over polarisations. The film is free-standing and has that mean ε, and the sunlight is AM1.5G. The sphere is far smaller than the wavelength, and a value for a range is a mean over photon energy.", "The lowest plasmon is taken as the first energy at which ε₁ rises through zero with an ε₂ under 2, or under 5 if that zero is sharp. The strongest peak of energy loss can lie far higher. Over 8 eV ε₁ often grazes zero, so the plasmon can be many eV wide, and another zero could have counted. Its energy hasn't been tested against measurement."], "structure": {"cell": {"a": 5.149, "c": 5.123}, "sites": [["Ta", "1a", 0, 0, 0], ["Ta", "4k", 0.2503, 0.5, 0.2496], ["Nb", "1d", 0, 0, 0.5], ["Rh", "2g", 0, 0.5, 0.7516]], "relaxed_in": "r²SCAN", "starting_structure": "a calculated one from the Open Quantum Materials Database"}, "values": {"unscreened_plasma_energy_of_free_electrons_eV": 3.74, "polarisation_of_plasmon_and_onset": "none, as they are those of the mean ε", "lowest_plasmon_eV": 10.44, "interband_onset_eV": null, "reflectance_percent": {"450 nm": 69, "550 nm": 64, "633 nm": 65, "650 nm": 65}, "permittivity_at_633_nm": {"ε1": -2.3, "ε2": 40}, "interband_ε2": {"0.5 eV": 90, "0.75 eV": 69, "1 eV": 52, "1.25 eV": 46, "1.5 eV": 45, "2 eV": 38, "3 eV": 17, "5 eV": 9.9}, "plasmonic_quality_−ε1/ε2_at_633_nm": 0.06, "colour_CIELAB": {"L*": 85, "a*": -1, "b*": -2, "C*": 2}, "sunlight_absorbed_by_an_opaque_piece_percent": 34, "daylight_through_a_10_nm_film_percent": 10, "width_of_hyperbolic_range_eV": 0.0, "absorption_of_a_small_sphere_in_water_um2_per_um3": {"400 to 700 nm": 9.2, "700 to 1350 nm": 2.9}, "mean_interband_ε2_from_800_to_2500_nm": 58}, "ground_state": {"method": "r²SCAN", "program": "dft", "energy_above_hull_meV_per_atom": 0, "magnetic_order": "none"}, "notes_on_the_results": {"notes": ["The free electrons' plasma energy is 3.74 eV (3.8 across c and 3.7 along c). The mean ε₁ first rises through zero at 0.35 eV, but with an ε₂ of 107 that is too damped to count as a plasmon. The lowest zero that is sharp, or has little loss, is the plasmon at 10.44 eV.", "Up to 8 eV, the mean ε₂ of the transitions between bands has local peaks of 89 at 0.5 eV and 11 at 5.4 eV. It is already over 1 at 0.3 eV, the lowest energy that is looked at, so no onset is given. A clear window, in which it stays under 1 just above the plasmon, is looked for only where the plasmon lies under 5 eV.", "The absorption of a small sphere of it in water has no strong, clear peak between 0.5 and 5 eV, but rises to 47 μm² per μm³ by 5 eV. The sphere's plasmon needs ε₁ near −3.5 and a small ε₂.", "From 4.55 eV to 4.94 eV, ε₁ is negative for one polarisation and positive for another, and that is the widest of several such stretches. But to count as hyperbolic it has to be larger in size than ε₂ in both, and no such range is 0.05 eV wide. Within that stretch it comes nearest at 4.62 eV, where ε is −0.78 + 9.1i across c and 0.71 + 8.7i along c."]}, "run_times": {"this_property": ["r²SCAN single point with independent-particle optics (8 atoms, 432 k-points, 138 bands, k·p interpolation between the k-points): 1.9 min on 4 vCPUs (AMD EPYC)."]}}